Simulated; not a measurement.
{"formula": "Zn3P2", "space_group": "P4_2/nmc", "property": "sound speeds, the Debye temperature, and rough estimates of the thermal conductivity", "method": {"name": "Christoffel's equation for sound, starting from the crystal as relaxed in LAK", "program": "VASP 6.6.1", "run_in": "LAK", "by_quantity": ["Debye temperature, longitudinal speed of sound, transverse speed of sound: LAK, from the elastic constants"], "in_general": "The elastic constants, from strained cells in the ground state's own method, give the speeds and the Debye temperature. Cahill's model gives the conductivity of a glass, and Slack's formula a rough one for the crystal, with no scattering calculated and the anharmonicity guessed from Poisson's ratio. In our test on 51 measured crystals, with r²SCAN's elastic constants, Slack's was typically off by a factor of 2.6, either way. The ground state's own program gives the stresses. Our own scripts fit the elastic constants to them, and apply the published formulas."}, "caution": "Some of these results are doubtful; see the notes after them.", "values": {"longitudinal_sound_speed_of_a_polycrystal_in_km/s": 5.29, "shear_sound_speed_of_a_polycrystal_in_km/s": 2.99, "Debye_mean_of_the_sound_speeds_in_km/s": 3.31, "highest_sound_speed_in_any_direction_in_km/s": 5.49, "lowest_sound_speed_in_any_direction_in_km/s": 2.52, "acoustic_impedance_of_a_polycrystal_in_MRayl": 23.9, "Debye_temperature_from_the_elastic_constants_in_K": 370, "least_lattice_thermal_conductivity_at_300_K_by_Cahill's_model_in_W/(m_K)": 0.8, "lattice_thermal_conductivity_at_300_K_by_Slack's_formula_in_W/(m_K)": 2.5}, "structure": {"origin_choice": 2, "cell": {"a": 8.128, "c": 11.481}, "sites": [["Zn", "8g", 0.25, 0.0357, 0.1356], ["Zn", "8g", 0.25, 0.5029, 0.3979], ["Zn", "8g", 0.25, 0.5357, 0.8563], ["P", "4c", 0.75, 0.25, 0.0025], ["P", "4d", 0.25, 0.25, 0.4951], ["P", "8f", 0.0044, 0.9956, 0.25]], "relaxed_in": "LAK", "starting_structure": "a measured one from the Crystallography Open Database"}, "notes_on_the_results": {"notes": ["Sound, from the elastic constants by VASP's LAK: in a polycrystal 5.29 km/s lengthwise and 2.99 in shear, from a bulk modulus of 73.0 GPa, a shear modulus of 40.3 GPa and a density of 4.52 g/cm³. Its acoustic impedance is 23.9 MRayl.", "The three waves' speeds in km/s are 5.48, 3.15 and 2.52 along a; 5.18, 3.15 and 3.15 along c. Over all directions they range from 2.52 to 5.49.", "Debye temperature: 370 K, from a mean speed of 3.31 km/s, which is over the single crystal's directions and weights the slowest waves most.", "Cahill's model gives 0.80 W/(m K) at 300 K for the conductivity that its lattice would have as a glass, which is roughly the least that it could have.", "Slack's formula gives 2.5 W/(m K) at 300 K, for 40 atoms in the primitive cell and a Grüneisen parameter of 1.58, which is only guessed from Poisson's ratio, 0.27. No scattering of phonons was calculated.", "The constants are rough, as a strained cell's atoms didn't fully settle."], "on_the_method": {"caveats": ["The constants are rough, as a strained cell's atoms didn't fully settle."]}}, "run_times": {"this_calculation": ["The learned potential PET-OMat, finite-difference Hessian to precondition DFT's relaxation, 5 runs (40 atoms): 10 to 20 s each on 4 vCPUs, summing to 63 s.", "VASP, LAK relaxation in a fixed cell for the elastic constants, unconverged, 2 runs (40 atoms, 72 k-points, 26 steps): 2.2 to 4.0 h each on 32 vCPUs.", "VASP, LAK single point for the elastic constants, 3 runs (40 atoms, 72 k-points): 14 to 39 min each on 16 vCPUs, summing to 76 min.", "VASP, LAK relaxation in a fixed cell for the elastic constants, 2 runs (40 atoms, 72 k-points): 47 min (13 steps) and 55 min (15 steps) on 32 vCPUs (AMD EPYC).", "VASP, LAK relaxation in a fixed cell for the elastic constants (40 atoms, 72 k-points, 7 steps): 58 min on 16 vCPUs (Intel Xeon).", "Together these used 289 vCPU-hours."]}}